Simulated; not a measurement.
{"formula": "BaMgMnF7", "space_group": "P2_1/c", "property": "surface energy and band edges", "of": {"face": "(1 2 -1)", "termination": "4 F, with F at 0.18 Å beneath it as cut"}, "method": {"name": "r²SCAN+U (U = 1.7 eV on Mn) on a slab, with HSE06 for the band edges that are marked so", "program": "dft", "known_error": "Magnets with a gap are untested, and on ten faces of other crystals ionisation energies were on average 0.8 eV too low in r²SCAN and 0.4 eV off in HSE06, and up to 1.7 and 1.1 too low. No slab in those tests had a U."}, "notes": ["The slab was started in the crystal's magnetic order, and no other was tried at the face.", "The band edges are the crystal's own, and leave out the face's states in the gap.", "The moments are sizes, for each element's outermost atoms, however deep those lie. Each is within a sphere whose radius is about 0.4 of its atom's shortest bond, so a change in that bond at the face changes the value by that alone.", "The slab is bare and stoichiometric. A learned potential (PET-OMat) chose its cut and starting positions, from which r²SCAN+U relaxed it, with its middle held. A reconstruction may have been missed.", "The remaining notes are on the crystal's structure and ground state.", "In our tests on five chlorides and bromides, the gap in r²SCAN with a U was up to 1.5 eV too narrow. We have tested no fluoride, whose gap may be several eV too narrow.", "r²SCAN+U can choose the wrong magnetic order, or give one to a crystal that really has none."], "caution": "Some of these results are doubtful; see the notes after them.", "structure": {"cell": {"a": 5.669, "b": 9.817, "c": 9.404, "beta": 93.68}, "sites": [["Ba", "4e", 0.2283, 0.1846, 0.4988], ["Mg", "4e", 0.1938, 0.6014, 0.3106], ["Mn", "4e", 0.3082, 0.611, 0.6888], ["F", "4e", 0.0239, 0.7225, 0.7576], ["F", "4e", 0.1192, 0.5404, 0.1224], ["F", "4e", 0.1265, 0.0459, 0.1326], ["F", "4e", 0.2426, 0.6861, 0.509], ["F", "4e", 0.3698, 0.0583, 0.8753], ["F", "4e", 0.3842, 0.5431, 0.8642], ["F", "4e", 0.469, 0.7182, 0.2537]], "relaxed_in": "r²SCAN+U (U = 1.7 eV on Mn)", "starting_structure": "a calculated one from the Materials Project", "slab": {"atoms": 200, "thickness_A": 17.5, "surface_cell": {"a": 10.67, "b": 14.96, "gamma": 69.3}}}, "values": {"surface_energy_J_per_m2": 0.49, "ionisation_energy_eV": 7.29, "electron_affinity_eV": 5.47, "ionisation_energy_hse06_eV": 8.38, "electron_affinity_hse06_eV": 4.78, "gap_at_face_eV": 1.54, "filled_surface_states_above_valence_top_eV": 0.28, "tensile_surface_stress_averaged_over_directions_N_per_m": 0.5, "outer_atoms_move_out_from_slab_middle_A": {"F": {"least": -0.14, "greatest": 0.13}}, "moment_within_spheres_of_topmost_atoms_μB": {"Mn": 3.18}, "their_moment_within_spheres_in_the_crystal_μB": {"Mn": 3.24}}, "ground_state": {"method": "r²SCAN+U", "program": "dft", "energy_above_hull_meV_per_atom": 15, "magnetic_order": "ferromagnetic", "kind_of_order_is_decided_in_this_method": false}, "notes_on_the_results": {"notes": ["In HSE06 the crystal and the slab may have their open shells in different states, so its band edges are less sure.", "The cut breaks 10.7 Ba–F (2.59 to 3.26 Å), 2.7 Mg–F (1.94 to 2.04 Å) and 2.7 Mn–F (1.91 to 2.09 Å) bonds per nm², for the two new faces together.", "In the slab's middle, the orbitals that have a U started from the crystal's own filling. Near its faces they went on from a thinner slab's, which had started from that too. The free atoms were slightly shaken. Some or all of the outer Mn ions ended in another filling than the crystal's. The outer ions' other fillings weren't searched, and one may lie lower.", "Another cut of this face gives 0.52 J/m².", "The remaining notes are on the crystal's structure and ground state.", "The magnetic order is undecided, since the lowest states are too close to rank with confidence.", "The gap depends on the order: in r²SCAN+U and on the same k-points, another state, with opposed spins and no net moment, has a gap that is 0.08 eV wider."]}, "run_times": {"this_property": ["The learned potential PET-OMat, first guess at the structure, which DFT may not use (40 atoms): 14 s on 4 vCPUs (AMD EPYC).", "The learned potential PET-OMat, screening and relaxations of candidate slabs, 7 runs: from 10 s (at most 96 atoms) to 16 min (at most 200 atoms, 11 faces) on 16 vCPUs (AMD EPYC), summing to 30 min.", "r²SCAN+U relaxation in a fixed cell, 15 runs (spin-polarised): from 60 s (40 atoms, 28 k-points, 6 steps) to 22 min (120 atoms, 4 k-points, cell with vacuum, 24 steps) on 16 vCPUs, summing to 2.1 h.", "r²SCAN+U relaxation in a fixed cell (240 atoms, 6 k-points, spin-polarised, cell with vacuum, 9 steps): 38 min on 32 vCPUs (Intel Xeon).", "r²SCAN+U single point, 21 runs (spin-polarised): from 24 s (40 atoms, 36 k-points) to 22 min (240 atoms, 6 k-points, cell with vacuum) on 16 vCPUs, summing to 1.7 h.", "r²SCAN+U single point with band energies, 7 runs (spin-polarised): from 17 s (40 atoms, 16 k-points, bands at 1 k-point) to 55 min (240 atoms, 6 k-points, bands at 10 k-points, cell with vacuum) on 16 vCPUs, summing to 2.8 h.", "HSE06 single point with band energies (40 atoms, 16 k-points, bands at 3 k-points, spin-polarised): 77 s on 32 vCPUs (Intel Xeon).", "HSE06 single point, 4 runs (spin-polarised, cell with vacuum): from 65 min to 1.8 h (both of those: 120 atoms, 2 k-points) on 32 vCPUs, summing to 5.8 h.", "HSE06 single point, out of memory (160 atoms, 2 k-points, spin-polarised, cell with vacuum): 31 s on 16 vCPUs (Intel Xeon).", "Together these used 320 vCPU-hours.", "These runs were for 6 cuts of its faces together."]}}